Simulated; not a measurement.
{"formula": "HfZrO4", "space_group": "Cmmm", "property": "point defect", "of": {"defect": "W on Zr's site"}, "method": {"name": "r²SCAN supercell at one k-point, searched from several starting structures in PBEsol, relaxed in VASP, given its energies by single points in our DFT code, corrected for its size, and set against HSE06's band edges, with VASP's changes of energy in a larger supercell of 144 atoms", "program": "VASP 6.6.1 for the supercells' structures, with our DFT code for their energies, our DFT code for the band edges and the permittivity, and pydefect 0.10.1 for the correction", "known_error": "Twenty-nine levels of Ti to Cu, nearly all in tetrahedral semiconductors, were 0.2 eV from measured ones on average, but both in gaps of over 3.5 eV were 0.8 too high; formation energies were 0.5 eV off for Schottky and Frenkel pairs, nearly all in halides, and a like calculation of neutral oxygen vacancies was 0.8 eV off; those tests had no larger supercell and no 4d or 5d guest. All those tests but the oxygen vacancies' had VASP's energies for the supercells, and not our DFT code's. The cells weren't relaxed again in our DFT code, which would usually change the energies only slightly. A capture's relaxation and emission peak are more sensitive to that."}, "notes": ["Charges from +2 to −2 were calculated, in a supercell of 72 atoms whose images lie 9.7 Å apart. There, at one mean-value k-point, away from Γ, VASP relaxed 24 defect structures with PBEsol, and then, with r²SCAN, the best at each charge that the defect held. A relaxation stops, often at its first step in the second functional, once it is predicted to gain under 4 meV more in the first or 8 meV in the second, and that gain is counted. One that runs out of steps may have up to 50 meV left. The size correction (after Kumagai and Oba) uses a static permittivity of 27 to 32 by axis.", "Where W has a partly filled d or f shell, its levels are less sure, since r²SCAN misplaces such a shell.", "Each charge's spin was chosen at a k-point that splits degenerate levels, and in PBEsol unless another came close there, so a higher one may be the true one. Only the nearest neighbours are listed, so longer bonds may be left out. HSE06 often makes so wide a gap too narrow, by a few tenths of an eV or, in the widest, by over 2 eV, so levels may lie further from one edge or both than is given, and one just inside the true gap may be missed. The edges' error also passes into the formation energies of charged states, and of those with a shallow or localised carrier.", "Spin–orbit coupling is left out, though it is strong in the 5d shell of W, so any level or spin that involves that shell is less sure.", "The remaining notes are on the crystal's structure and ground state.", "The gap in r²SCAN is typically 20 to 30% too narrow, by our tests."], "caution": "Some of these results are doubtful; see the notes after them.", "structure": {"cell": {"a": 6.856, "b": 6.871, "c": 3.238}, "sites": [["Hf", "2a", 0, 0, 0], ["Zr", "2c", 0.5, 0, 0.5], ["O", "4g", 0.3043, 0, 0], ["O", "4j", 0, 0.1935, 0.5]], "relaxed_in": "r²SCAN", "starting_structure": "a calculated one from the Materials Project"}, "values": {"host_band_gap_eV": 5.3, "stable_charges": [2, 1, 0, -1], "further_charges_may_be_stable": true, "transition_levels": [{"charges": "+2/+1", "above_valence_band_eV": 3.21, "below_conduction_band_eV": 2.08}, {"charges": "+1/0", "above_valence_band_eV": 3.69, "below_conduction_band_eV": 1.61}, {"charges": "0/-1", "above_valence_band_eV": 4.12, "below_conduction_band_eV": 1.17}], "formation_energy_with_fermi_level_at_valence_band_top_eV": {"+2": -5.89, "+1": -2.67, "0": 1.02, "-1": 5.14}, "formation_energy_with_fermi_level_in_mid_gap_eV": -0.59, "growth_for_these_energies": {"favours_the_defect": "most", "chemical_potentials_from_elements_at_0_K_eV": {"W": 0.0, "Zr": -4.92}, "in_equilibrium_with": ["the phases into which the crystal would decompose, in its place", "solid ZrO₂ from the Materials Project", "solid WO₂ from the Materials Project"]}, "unpaired_electrons": {"+2": 0, "+1": 1, "0": 2, "-1": 3}, "capture_of_a_carrier": {"charge_before": 1, "captures": "hole", "zero_phonon_line_eV": 3.21, "relaxation_energy_eV": 1.13, "mean_phonon_energy_meV": 80, "huang_rhys_factor": null, "classical_barrier_to_nonradiative_capture_eV": null, "emission_peak_if_radiative_eV": 2.08, "emission_width_at_300_K_eV": 0.74}}, "ground_state": {"method": "r²SCAN", "program": "our DFT code", "energy_above_hull_meV_per_atom": 52, "magnetic_order": "none"}, "notes_on_the_results": {"notes": ["Aligned by the mean electrostatic potential, HSE06's valence-band top lies 0.70 eV below r²SCAN's, and its conduction-band bottom 0.43 eV above r²SCAN's, whose gap is 4.17 eV with the supercell's settings. These values leave out spin–orbit coupling, which hardly changes the ground state's gap. Unless it is said below, a deep level stays put while those edges move, so its depth changes by that edge's shift.", "The formation energies and levels are from single points in our DFT code with r²SCAN, at the same k-point, on the structures that VASP relaxed: the perfect cell's and the defect's at charges of +2, +1, 0, −1 and −2. The elements' energies are our DFT code's too, as the chemical potentials are. The structures, the spins, the orbitals that decide which states count, the changes in the larger supercell and the relaxation that follows a capture are VASP's. So are r²SCAN's own gap and band edges above, and the energy by which the perfect crystal traps a carrier, which therefore compares only roughly with the energies here.", "With r²SCAN, VASP also relaxed the states that are stable or nearly so in a larger supercell, of 144 atoms whose images lie 13.7 Å apart, and corrected them likewise. That changed their energies by +0.06 eV at +2, 0.00 eV at +1, −0.02 eV at 0, −0.02 eV at −1 and −0.20 eV at −2. The results include those changes, while the structures, the relaxation that follows a capture and any other state's energy are the first cell's. Counting from the valence-band top, the first cell alone gave (+2/+1) at 3.28 eV; (+1/0) at 3.71 eV; (0/−1) at 4.12 eV. Not all of that is settled. A still larger cell might move (−1/−2) by up to as much again, either way.", "At a charge of +2, it has 6 O at 1.92 to 1.97 Å, where Zr had 6 O at 2.10 Å. At a charge of +1, with one unpaired electron and 80% of the atoms' spin on one W, it has 6 O at 1.95 to 2.03 Å, where Zr had 6 O at 2.10 Å. At a charge of 0, with two unpaired electrons and 86% of the atoms' spin on one W, it has 6 O at 2.03 to 2.11 Å, where Zr had 6 O at 2.10 Å. At a charge of −1, with three unpaired electrons and 87% of the atoms' spin on one W, it has 6 O at 2.12 Å, where Zr had 6 O at 2.10 Å. At a charge of −2, with two unpaired electrons and 81% of the atoms' spin on one W, it has 6 O at 2.05 to 2.21 Å, where Zr had 6 O at 2.10 Å.", "These energies put the crystal 52 meV per atom above its competing phases of other formulas, so it is taken as level with them, which narrows the chemical potentials' range or fixes them.", "At a charge of +1 the defect can capture a hole from the valence-band top, which frees 3.21 eV. The atoms then move, by 1.4 amu^½ Å in mass-weighted distance, and give 1.13 eV to phonons, so the emission peaks at 2.08 eV. Of that relaxation, 0.43 eV is the correction for the cell's size, mostly for the ions' polarisation beyond it. The motion and its forces are only those within the cell. By the forces that set off that motion, the phonons' mean energy is 80 meV. That makes the band 0.71 eV wide at half its height in the cold, and 0.74 eV at 300 K. The classical barrier to capture and the Huang–Rhys factor are too sensitive to the small forces that were left on the initial structure to be given. Any error in HSE06's gap passes into these energies. Stiff modes rule the phonons' mean energy, so a Huang–Rhys factor made from it would be a lower bound. This isn't the light of a transition within W's own d or f shells, which wasn't calculated. The hole is taken from its band's edge, though by this method it first traps itself in this crystal, by 0.34 eV, which would lower the zero-phonon line by as much. In our tests in GaN, this method's emission peaks were 0.15 to 0.9 eV too low.", "At a charge of −2, but for the move of the conduction-band bottom to HSE06's, electrons are bound hardly more deeply than in the perfect crystal, if at all, and may lie on the host. So that charge isn't counted. Whether a charge more negative than −1 is stable isn't known, since that turns on an energy that this method can't give.", "These numbers aren't settled, and are only for information. With the Fermi level at the valence-band top, the formation energy came out at 10.29 eV at a charge of −2. Counted from the valence-band top, the runs put the level (−1/−2) at 5.15 eV.", "O₂ is taken as no richer than at 1000 K and 1 bar, and all else is at 0 K. With the Fermi level less than 2.94 eV above the valence-band top, or less than 0.15 eV below the conduction-band bottom, its energy is below zero, so it would form until it had pushed the Fermi level back. No growth is in equilibrium with so unstable a crystal. Its own atoms' chemical potentials are on average 0.05 eV higher than those that are used, and one element's may be many times that, which would shift the formation energies, but not the levels.", "This defect has no settled list of stable charges in HSE06 or DD-RSH-CAM, so the functionals aren't compared on those, or on whether it has donor or acceptor levels. Of the levels that can be compared, (+1/0) differs most: r²SCAN, HSE06 and DD-RSH-CAM put it 70%, 65% and 60% of the way up their gaps, and differ by 10% of the gap. Levels that aren't settled in HSE06 or DD-RSH-CAM are left out of this comparison, and the functionals may differ more on those. These results aren't independent: each hybrid starts from r²SCAN's structures and spins and tries no other charge, and r²SCAN takes HSE06's band edges. The programs differ too, since r²SCAN's energies are our DFT code's and a hybrid's are VASP's, which can account for part of any disagreement. In r²SCAN, the two programs put this defect's levels up to 0.18 eV apart, or 3.4% of the gap.", "The remaining notes are on the crystal's structure and ground state.", "Another structure of this formula, one from the Materials Project in space group I4_1md, lies 15 meV per atom below the crystal."]}, "run_times": {"this_property": ["Our DFT code, r²SCAN single point, 7 runs: from 6 s (6 atoms, 128 k-points) to 2.0 min (72 atoms, 1 k-point, charged cell) on 4 vCPUs, summing to 5.6 min.", "Our DFT code, HSE06 single point (6 atoms, 64 k-points): 6 s on 16 vCPUs (AMD EPYC).", "Our DFT code, r²SCAN single point with band energies (6 atoms, 216 k-points, bands at 4 k-points): 4 s on 4 vCPUs (AMD EPYC).", "Our DFT code, r²SCAN DFPT Γ-point phonons, permittivity and Born charges with their ground state (6 atoms, 128 k-points, further k-points of its own for the field's response): 28 s on 4 vCPUs (AMD EPYC).", "pydefect, finite-size charge corrections, 27 runs: 2 to 4 s each on 4 vCPUs, summing to 74 s.", "Its runs, timed or not, include those on the perfect crystal, and any on an element, but not those behind its hull of competing phases."]}}